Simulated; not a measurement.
{"formula": "TiTa2Si6", "space_group": "C222", "property": "plasma frequency and Fermi velocity", "method": {"name": "r²SCAN", "program": "The DFT code and BoltzTraP2 26.3.1", "known_error": "In our tests on 28 metals, its plasma frequencies missed the measured ones by 13% in the median and were mostly too high, most of all in the magnets Fe and FeSn, at 1.7 and 2.6 times the measured."}, "notes": ["BoltzTraP2 interpolated the bands from 285 irreducible k-points. The sums over the Fermi surface are at 300 K, without spin–orbit coupling. The plasma frequency is Drude's, unscreened. All electrons are taken to have one mean free path λ, which isn't calculated. Correlations that make electrons heavier are left out."], "values": {"plasma_frequency_eV": 3.84, "rms_fermi_velocity_1e5_m_per_s": 6.26, "resistivity_times_mean_free_path_1e-16_ohm_m2": 23.3, "lowest_plasma_frequency_eV": 3.55, "highest_plasma_frequency_eV": 4.25, "resistivity_times_mean_free_path_along_best_axis_1e-16_ohm_m2": 22.0, "resistivity_times_mean_free_path_along_worst_axis_1e-16_ohm_m2": 24.6}, "structure": {"cell": {"a": 4.745, "b": 8.251, "c": 6.556}, "sites": [["Ti", "2a", 0, 0, 0], ["Ta", "4k", 0.25, 0.25, 0.6659], ["Si", "4g", 0, 0.3441, 0], ["Si", "8l", 0.2438, 0.4205, 0.3307]], "relaxed_in": "r²SCAN", "starting_structure": "a calculated one from the Alexandria database"}, "ground_state": {"method": "r²SCAN", "program": "dft", "energy_above_hull_meV_per_atom": 0, "magnetic_order": "none"}, "notes_on_the_results": {"notes": ["The plasma frequency is 4.25 eV along c, 3.70 along b and 3.55 along a, with a root mean square of 3.84. On their own k-mesh, these sums have 0.21 states per eV and atom at the Fermi level.", "The resistivity times λ is 22.0 × 10⁻¹⁶ Ω m² along b, 23.5 along c and 24.6 along a, with a harmonic mean of 23.3."]}, "run_times": {"this_property": ["r²SCAN single point with band energies (9 atoms, 400 k-points, bands at 111 k-points): 32 s on 4 vCPUs (AMD EPYC).", "r²SCAN single point with band energies, 2 runs (9 atoms, 400 k-points): 15 s (bands at 320 k-points) and 16 s (bands at 285 k-points) on 16 vCPUs (AMD EPYC).", "BoltzTraP2, band interpolation and Boltzmann transport, 2 runs (9 atoms): 9 s (4 bands, 111 irreducible k-points) and 10 s (5 bands, 285 irreducible k-points) on 4 vCPUs (AMD EPYC).", "Together these used 12 vCPU-minutes."]}}